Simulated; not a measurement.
{"formula": "C4H12Cu3N20", "space_group": "P-1", "property": "refractive index and optical absorption", "method": {"name": "r²SCAN+rVV10 by independent particles, moved to HSE06's gap, without excitons, local fields, phonons or spin–orbit coupling", "program": "dft", "known_error": "We have no test on magnets, and in our tests on 54 other crystals with direct gaps over 1.2 eV, it missed the refractive index measured below the gap by 3% on average."}, "notes": ["The onsets share the error of HSE06's gap. In our tests on 44 magnetic insulators of 3d metals, HSE06 missed the measured gap, mostly an edge of absorption, by 0.7 eV on average, and was usually too wide.", "Coordinates of k are in the reciprocal axes of the conventional cell.", "The remaining notes are on the crystal's structure and ground state.", "r²SCAN makes azides too stable beside N₂. So an azide can seem stable though the real one would release energy by giving off N₂.", "Without a U, the gap in r²SCAN+rVV10 of a compound with moments on an open d shell can be several times too narrow.", "r²SCAN+rVV10 can choose the wrong magnetic order, or give one to a crystal that really has none."], "caution": "Some of these results are doubtful; see the notes after them.", "values": {"refractive_index_at_long_wavelengths": 1.93, "electronic_permittivity": 3.73, "refractive_index_at_589_nm": 2.04, "refractive_index_at_589_nm_by_polarisation": {"at 28° from b": 1.78, "at 34° from a": 2.0, "at 57° from a": 2.32}, "birefringence_at_long_wavelengths": 0.467, "birefringence_at_589_nm": 0.547, "abbe_number": null, "onset_of_direct_absorption_at_1_per_μm_eV": 2.55, "onset_above_band_gap_eV": 0.14, "onset_of_direct_absorption_at_10_per_μm_eV": 2.85, "direct_absorption_at_589_nm_per_μm": 0, "efficiency_of_an_ideal_solar_cell_0.5_μm_thick_by_direct_absorption_percent": 10.6}, "structure": {"cell": {"a": 8.387, "b": 10.342, "c": 11.311, "alpha": 104.28, "beta": 106.37, "gamma": 112.49}, "sites": [["Cu", "2i", 0.0173, 0.3171, 0.2983], ["Cu", "2i", 0.133, 0.4204, 0.0735], ["Cu", "2i", 0.2502, 0.5848, 0.8977], ["C", "2i", 0.0486, 0.0553, 0.3267], ["C", "2i", 0.0816, 0.9202, 0.6119], ["C", "2i", 0.2992, 0.8188, 0.6183], ["C", "2i", 0.3226, 0.975, 0.825], ["N", "2i", 0.0256, 0.4125, 0.8889], ["N", "2i", 0.086, 0.7002, 0.2136], ["N", "2i", 0.114, 0.7403, 0.9447], ["N", "2i", 0.1048, 0.5496, 0.7049], ["N", "2i", 0.1533, 0.503, 0.621], ["N", "2i", 0.1497, 0.1927, 0.3037], ["N", "2i", 0.1961, 0.8034, 0.3115], ["N", "2i", 0.1795, 0.8629, 0.0341], ["N", "2i", 0.1898, 0.8598, 0.6874], ["N", "2i", 0.2, 0.4562, 0.5414], ["N", "2i", 0.2315, 0.4665, 0.27], ["N", "2i", 0.2127, 0.2375, 0.0153], ["N", "2i", 0.2421, 0.9809, 0.1175], ["N", "2i", 0.3256, 0.3475, 0.7904], ["N", "2i", 0.3685, 0.5811, 0.3585], ["N", "2i", 0.362, 0.5993, 0.0875], ["N", "2i", 0.3683, 0.259, 0.0577], ["N", "2i", 0.4789, 0.73, 0.8982], ["N", "2i", 0.4994, 0.6894, 0.4433], ["N", "2i", 0.478, 0.3749, 0.8515], ["H", "2i", -0.0006, 0.8361, 0.5079], ["H", "2i", 0.0308, 0.0435, 0.7691], ["H", "2i", 0.1501, 0.0346, 0.3929], ["H", "2i", 0.1815, 0.0273, 0.613], ["H", "2i", 0.1742, 0.1629, 0.2205], ["H", "2i", 0.2029, 0.7288, 0.5186], ["H", "2i", 0.2446, 1.005, 0.8788], ["H", "2i", 0.2796, 0.263, 0.3832], ["H", "2i", 0.3849, 0.7818, 0.678], ["H", "2i", 0.3941, 0.9181, 0.6071], ["H", "2i", 0.4008, 0.9276, 0.8769], ["H", "2i", 0.4235, 0.0778, 0.8211]], "relaxed_in": "r²SCAN+rVV10", "starting_structure": "a measured one from the Crystallography Open Database"}, "ground_state": {"method": "r²SCAN+rVV10", "program": "dft", "energy_above_hull_meV_per_atom": 399, "magnetic_order": "ferromagnetic", "kind_of_order_is_decided_in_this_method": false}, "notes_on_the_results": {"notes": ["Every transition is moved up by 1.73 eV, which makes the least direct gap 2.54 eV, as in HSE06. The band gap in HSE06 is 2.41 eV, and without a phonon or the flip of a spin nothing is absorbed between the two.", "The transition across r²SCAN+rVV10's least direct gap, at the zone-boundary point k = (0.5, −0.5, 0), is weak: its Kane energy 2|p|²/m is 0.02 eV, as a mean over polarisations. No transition at that point up to 3.0 eV higher has a mean Kane energy of 1 eV.", "Some polarisation reaches 1 per μm at 2.54 eV, and at 2.70 eV all of them do, a spread of 0.17 eV. The first polarisation lies at 12° from a and the last at 38° from b, 62° apart.", "Up to 10 eV, the mean ε₂, smoothed by 0.1 eV, has peaks of 1.2 at 2.8 eV, 1.8 at 3.8 eV and 5.8 at 7.4 eV.", "The mean index rises by 0.2088 from 656 to 486 nm, for an Abbe number of 5.0, which doesn't count, since the crystal absorbs at or near those wavelengths.", "Sunlight (AM1.5G) offers 7.4 mA/cm² above the band gap of 2.41 eV, of which a film 500 nm thick on a mirror, with no reflection at its front, absorbs 5.5 by direct transitions. With only the radiative loss of a perfect absorber with that gap, a film's efficiency would be 10.6%. That is as uncertain as the absorption near the edge.", "The shift exceeds the gap that it corrects, so the strength of the absorption near the edge is uncertain. Where that absorption is strong, the index is uncertain too, even at long wavelengths. In a magnet one shift for all transitions is crude, and those within an ion's own shell, which colour many such crystals, are missing. Local fields would lower the index and the absorption most for light polarised perpendicular to its layers. In our tests on four layered semiconductors, that index less the one within the layers was 0.2 to 0.6 too high, so a large birefringence may be half the real one, and a small one many times too small or of the wrong sign.", "The remaining notes are on the crystal's structure and ground state.", "Its volume ends 7% smaller than in the measured structure from which it began. The calculation leaves out thermal and zero-point expansion.", "The magnetic order is undecided, since the lowest states are too close to rank with confidence.", "The gap depends on the order: in r²SCAN+rVV10 and on the same k-points, another state, with opposed spins and no net moment, has a gap that is 0.13 eV wider."]}, "run_times": {"this_property": ["HSE06 single point with band energies (78 atoms, 12 k-points, bands at 8 k-points, spin-polarised): 2.0 min on 32 vCPUs (AMD EPYC).", "r²SCAN+rVV10 single point with independent-particle optics (78 atoms, 64 k-points, 379 bands, k·p interpolation between the k-points, spin-polarised): 5.0 min on 16 vCPUs (AMD EPYC).", "r²SCAN+rVV10 single point with independent-particle optics (78 atoms, 64 k-points, 1 k-point for the optics, 94 empty bands, spin-polarised): 4.5 min on 16 vCPUs (AMD EPYC).", "Together these used 3.6 vCPU-hours."]}}